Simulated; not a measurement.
{"formula": "AgAlGe2O6", "space_group": "C2/c", "property": "point defect", "of": {"defect": "N on O's site", "site": ["O", "8f", 0.1537, 0.4577, 0.4688]}, "method": {"name": "DD-RSH-CAM supercell at one k-point, with the atoms held where r²SCAN left them after a search in PBEsol, and corrected for its size", "program": "VASP 6.6.1, with our DFT code for the band gap and the permittivities, and pydefect 0.10.1 for the correction", "known_error": "Four deep acceptors' levels were 0.4 to 1.2 eV deeper than measured."}, "notes": ["Only the nearest neighbours are listed, so longer bonds may be left out.", "The remaining notes are on the crystal's structure and ground state.", "r²SCAN puts Cu's and Ag's filled d levels too high, so such a compound's gap is typically 0.8 to 1.5 eV too narrow, and can close."], "caution": "Some of these results are doubtful; see the notes after them.", "values": {"host_band_gap_eV": 5.53, "stable_charges": [1, 0, -1], "further_charges_may_be_stable": true, "transition_levels": [{"charges": "+1/0", "above_valence_band_eV": 1.09, "below_conduction_band_eV": 4.44}, {"charges": "0/-1", "above_valence_band_eV": 3.21, "below_conduction_band_eV": 2.31}]}, "structure": {"cell": {"a": 9.997, "b": 10.932, "c": 5.432, "beta": 112.04}, "sites": [["Ag", "4e", 0, 0.0978, 0.25], ["Al", "4e", 0, 0.7855, 0.25], ["Ge", "8f", 0.1907, 0.417, 0.1875], ["O", "8f", 0.0928, 0.2894, 0.045], ["O", "8f", 0.1233, 0.1125, 0.6932], ["O", "8f", 0.1537, 0.4577, 0.4688]], "relaxed_in": "r²SCAN", "starting_structure": "a calculated one from the Alexandria database"}, "ground_state": {"method": "r²SCAN", "program": "our DFT code", "energy_above_hull_meV_per_atom": 75, "magnetic_order": "none"}, "notes_on_the_results": {"notes": ["Charges from +1 to −1 were calculated, in a supercell of 80 atoms whose images lie 10.2 Å apart. There, at one mean-value k-point, away from Γ, VASP relaxed 13 defect structures with PBEsol, and then, with r²SCAN, the best at each charge that the defect held. A relaxation stops, often at its first step in the second functional, once it is predicted to gain under 4 meV more in the first or 8 meV in the second, and that gain is counted. One that runs out of steps may have up to 50 meV left. The size correction (after Kumagai and Oba) uses a static permittivity of 6.1 to 8.9 by axis. Of three sites it is on the one that is lowest at a charge of −1, by 0.01 and 0.50 eV in PBEsol. Its other charges were started only there, and on another site its levels may differ.", "VASP then ran DD-RSH-CAM on three of the defect's structures and on the perfect cell, with the atoms held. Those are the states that were stable in r²SCAN or might become so, and the hybrid hasn't tested any other charge. The valence-band top is the perfect cell's highest level, moved by r²SCAN's step from its k-point to the true top, and the gap of 5.5 eV is DD-RSH-CAM's by our DFT code. DD-RSH-CAM's share of exact exchange falls from 100% at short range to 32% at long range, which is the inverse of the crystal's electronic permittivity, and is half way between at 0.4 Å.", "As the Fermi level rises through the gap, the defect's charge goes from +1 to 0, then −1. (+1/0) lies 1.09 eV above the valence-band top and 4.44 eV below the conduction-band bottom. (0/−1) lies 3.21 eV above the valence-band top and 2.31 eV below the conduction-band bottom.", "Counting from the valence-band top, the study from r²SCAN's energies, in HSE06's gap of 3.2 eV, has (0/−1) at 1.58 eV. That puts (0/−1) 1.66 eV below HSE06's conduction-band bottom. That study's energy at a charge of 0 isn't plain r²SCAN's, whose self-interaction tends to spread a carrier. The trapped hole's energy is taken from its orbital, as calculated in the same structure without that carrier.", "At a charge of −1, it has 2 Ge at 1.82 Å, where O had 2 Ge at 1.76 Å, and lies 0.5 Å off the site. At a charge of 0, with one unpaired electron and 61% of the atoms' spin on one N, it has 2 Ge at 1.84 Å and 1 Ag at 2.20 Å, where O had 2 Ge at 1.76 Å, and lies 0.5 Å off the site, and one Ag atom has moved 0.7 Å towards the defect's site. At a charge of +1, it has 1 O at 1.56 Å and 2 Ge at 1.86 Å, where O had 2 Ge at 1.76 Å, and lies 0.3 Å off the site, and one Al atom has moved 1.4 Å towards the defect's site.", "At a charge of 0, DD-RSH-CAM leaves a force of 1.6 eV/Å, net of any in the perfect cell, on an atom, so that state might gain up to some tenths of an eV by relaxing. With self-interaction taken out, the study in r²SCAN traps a hole 1.58 eV from the valence-band top, at a charge of 0. Methods can differ by half an eV or more on such a carrier, even on one structure.", "At a charge of −1 at least one starting structure didn't settle, or rearranged the whole cell, and is left out.", "No starting structure put a second hole into the first one's distortion, so a state with two may lie lower than any here, which would deepen its level or add one.", "In the study in r²SCAN, the last hole at a charge of +1 is bound hardly more deeply, if at all, than one that traps itself in the perfect crystal, which gains 0.72 eV with its self-interaction avoided. So it may belong or pass to the host, and that charge may not be stable. In our tests on nine oxides of Zn, Cd or main-group metals, DD-RSH-CAM's gap was always wider than the measured one, by 0.7 eV on average. So this gap may be too wide, and levels may lie nearer one edge or both than is given."]}, "run_times": {"this_property": ["Our DFT code, r²SCAN DFPT permittivity and Born charges with their ground state (20 atoms, 60 k-points, further k-points of its own for the field's response): 46 s on 16 vCPUs (AMD EPYC).", "Our DFT code, RPA@r²SCAN dielectric matrix at one q-point with its ground state (20 atoms, 2 k-points, 1,148 empty bands, 150 eV screening cutoff): 24 s on 16 vCPUs (AMD EPYC).", "Our DFT code, DD-RSH-CAM single point (20 atoms, 36 k-points): 79 s on 16 vCPUs (AMD EPYC).", "Our DFT code, DD-RSH-CAM's screened stand-in single point with band energies (20 atoms, 36 k-points, bands at 1 k-point): 97 s on 16 vCPUs (AMD EPYC).", "Our DFT code, r²SCAN single point (20 atoms, 36 k-points): 11 s on 4 vCPUs (AMD EPYC).", "Our DFT code, HSE06 single point with band energies (20 atoms, 36 k-points, bands at 1 k-point): 84 s on 16 vCPUs (AMD EPYC).", "Our DFT code, r²SCAN single point with band energies (20 atoms, 75 k-points, bands at 4 k-points): 15 s on 4 vCPUs (AMD EPYC).", "Our DFT code, r²SCAN DFPT Γ-point phonons, permittivity and Born charges with their ground state (20 atoms, 60 k-points, further k-points of its own for the field's response): 91 s on 16 vCPUs (AMD EPYC).", "pydefect, finite-size charge corrections, 27 runs: 2 to 3 s each on 4 vCPUs (AMD EPYC), summing to 68 s.", "Its runs, timed or not, include those on the perfect crystal, and the semilocal search for the defect's structures."]}}